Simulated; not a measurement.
{"formula": "Ba2MnB6O12", "space_group": "R-3", "property": "magnetocrystalline anisotropy and orbital moments", "method": {"name": "r²SCAN with spin–orbit coupling, in the projected form, by second variation", "program": "dft", "known_error": "On insulators with first-row d³ or high-spin d⁵ ions in our tests, it missed the measured anisotropy by up to 0.35 meV per magnetic atom. On eight of those in the DFT code, second variation missed by up to 0.13 meV, which was half of that crystal's measured value, and gave the wrong sign for one with a tiny anisotropy. r²SCAN has no unique form for spins that can tilt. On 60 random magnets with small cells, in the DFT code but with older PAW data and coarser k-meshes, the spin–orbit part in its multicollinear form, which we trust less, differed from the projected form's by a median of 21%, and had the other sign for 6. In the projected form, second variation came within 10% of self-consistent runs for 56 of the 58 of those that had both."}, "notes": ["These values belong to the calculated collinear order, which may well not be the real one, and another order would have others.", "The anisotropy is for 0 K, and includes the dipolar energy.", "The remaining notes are on the crystal's structure and ground state.", "In our tests on oxides of divalent Mn or Ni, the gap in r²SCAN with a U was mostly too narrow, by up to 1.8 eV.", "r²SCAN+U can choose the wrong magnetic order, or give one to a crystal that really has none."], "caution": "Some of these results are doubtful; see the notes after them.", "structure": {"cell": {"a": 7.118, "c": 16.914}, "sites": [["Ba", "6c", 0, 0, 0.2106], ["Mn", "3a", 0, 0, 0], ["B", "18f", 0.0523, 0.2217, 0.5873], ["O", "18f", 0.0023, 0.7598, 0.0828], ["O", "18f", 0.0497, 0.2133, 0.4114]], "relaxed_in": "r²SCAN+U (U = 1.7 eV on Mn)", "starting_structure": "a measured one from the Crystallography Open Database"}, "values": {"anisotropy_constant_MJ_per_m3": 0.012, "anisotropy_energy_meV_per_magnetic_atom": 0.018, "easy_axis": "c", "direction_is_clear_of_the_known_error": false, "spin_magnetisation_T": 0.24}, "ground_state": {"method": "r²SCAN+U", "program": "dft", "energy_above_hull_meV_per_atom": 0, "magnetic_order": "ferromagnetic", "kind_of_order_is_decided_in_this_method": false}, "notes_on_the_results": {"notes": ["Spin–orbit coupling is added to the collinear state by second variation. In r²SCAN the spin moments within atomic spheres are Mn 4.30 μB. This calculation leaves out the U, so its moments and gap differ from the ground state's. Without spin–orbit coupling, and on a rough k-mesh, the gap is about 3.6 eV.", "The easy axis comes out as c. Spins at right angles to it, along a, cost 0.0182 meV per magnetic atom more, so K = 0.0118 MJ/m³. K is less than semilocal functionals usually miss by in an insulator, so which direction is easier isn't settled.", "In meV per magnetic atom, the energy along a less that along c is made of +0.0145 from spin–orbit coupling in second variation and +0.0037 from the dipolar fields between the atoms (without a sample's shape). Half the change in each element's spin–orbit energy is Ba +0.0038, Mn +0.0119, B −0.0001, O −0.0008. That splits what two elements cause together equally between them, and would add up to the first part if second order were exact.", "Orbital moments projected on orthogonalised (Löwdin) atomic orbitals are all under 0.002 μB.", "The anisotropy field 2|K|/M would be 0.125 T and the hardness 0.52, but no field, magnetic hardness or energy product is given as a value, since K's sign isn't settled.", "The dipolar part is summed over the spin density of the run without spin–orbit coupling. It leaves out each atom's field on itself, taking an atom to be all the points that lie nearest to it. With touching spheres as the atoms, it would be −0.0025 meV per magnetic atom, in place of +0.0037.", "In its projected form, r²SCAN sees the spin density only along the direction that is being tested, so a tilt of the spins away from that direction has no exchange field.", "The finest k-mesh has 400 points, with a smearing of 0.05 eV. The directions are compared by their free energies at that smearing. The PAW data and the cutoff, of 594 eV, are the defaults of the DFT code.", "The remaining notes are on the crystal's structure and ground state.", "The magnetic order is undecided, since the lowest states are too close to rank with confidence.", "The gap depends on the order: in r²SCAN+U and on the same k-points, another state, with opposed spins and no net moment, has a gap that is 0.11 eV wider."]}, "run_times": {"this_property": ["r²SCAN single point (21 atoms, 50 k-points, spin-polarised): 17 s on 4 vCPUs (Intel Xeon).", "NumPy and SciPy, dipolar sum over the spin density: 21 s on 4 vCPUs (Intel Xeon).", "r²SCAN single point with force-theorem magnetic anisotropy, continued from the converged state, 2 runs (21 atoms, 50 k-points, spin-polarised): 48 s and 2.7 min (400-point k-mesh for the non-self-consistent bands) on 4 vCPUs (Intel Xeon).", "Together these used 16 vCPU-minutes."]}}